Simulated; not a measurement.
{"material": "amorphous Si₇₈Ca₂₂ oxynitride with 70% N", "family": "silicate glasses and oxynitrides", "design": {"base": "Si", "second": "Ca", "second_percent": 22, "third": null, "third_percent": 0, "fourth": null, "fourth_percent": 0, "nitrogen": 70}, "nominal_atomic_percent": {"Ca": 9.49, "N": 39.81, "O": 17.06, "Si": 33.64}, "method": "One cell of this glass, which learned potentials quenched from the melt and DFT then relaxed. One cell's values scatter about the glass's. Springs kept the hot anions from pairing. So fast a quench leaves more disorder than a real glass has, and the composition may really crystallise or unmix. VASP then calculated the cells in r²SCAN+rVV10 at one k-point, without spin. A cell counts as relaxed if no force is over 0.15 eV/Å. A learned potential proposes how the ions follow a strain or a field, and directions in which it slides are pinned. That can leave one cell's modulus a fifth too high. The moduli are Voigt's averages, an upper bound. Neighbours are counted within 1.32 times the cation's usual distance to its three nearest anions, and their means are over the cations. The mean bond length averages each kind of bond's median. The formation energy is from the elements' crystals and molecules, whose runs had their own cutoff and k-meshes, with no correction. The electrons' responses are plain r²SCAN's. The spectrum is of independent electrons on a finer mesh, with the empty bands raised by HSE06's shift. Tauc's line is fitted where α is 30,000 to 200,000 per cm, and no gap is given where it ends well below the cells' lowest transitions. The index is at 633 nm, from ε∞ in a finite field, with that spectrum's dispersion.", "check_against_measurements": {"summary": "Against measurements on dense films and bulk glasses of oxides and oxynitrides, this method's mean error, and its root-mean-square error in a change, were: density 1% low and 5% (45 cases); Young's modulus 18% low and 21% (29 cases); index 1% high and 3% (34 cases); dielectric constant κ 3% low and 37% (76 cases); Tauc gap 13% low and 23% (31 cases, and 1 with no value). Over amorphous materials of all sorts, they were 1% high and 2% for 50 bond lengths, and 1% high and 13% for 53 coordination numbers. No formation energy or thermal conductivity was compared.", "properties": {"density": {"bar": "met", "least_change_taken_as_resolved": "12%"}, "Young's modulus": {"bar": "missed, with an error in a change of 21% (23% among films), against a bar of 11% and 64% for predicting no change", "least_change_taken_as_resolved": "26%"}, "refractive index": {"bar": "missed, with an error in a change of 4.1% among films, against a bar of 3.5% and 19% for predicting no change", "least_change_taken_as_resolved": "7%"}, "dielectric constant κ": {"bar": "missed, with an error in a change of 37% (45% among films), against a bar of 15% and 90% for predicting no change", "least_change_taken_as_resolved": "45%"}, "Tauc gap": {"bar": "missed, with an error in a change of 23%, against a bar of 9% and 39% for predicting no change", "least_change_taken_as_resolved": "26%"}, "mean bond length": {"bar": "missed, with an error in a change of 2.7% among films, against a bar of 2% and 22% for predicting no change", "least_change_taken_as_resolved": "4%"}, "mean coordination number": {"bar": "missed, with an error in a change of 13% (15% among films), against a bar of 10% and 69% for predicting no change", "least_change_taken_as_resolved": "17%"}}}, "atoms_in_the_cell": {"Ca": 10, "N": 40, "O": 18, "Si": 34}, "density_g_per_cm3": 2.896, "youngs_modulus_gpa": 139.76, "mean_coordination": 4.432, "mean_bond_length_angstrom": 1.951, "formation_energy_ev_per_atom": -1.75, "static_dielectric_constant": 9.831, "refractive_index": 1.897, "tauc_gap_ev": 4.918, "bulk_modulus_gpa": 93.066, "shear_modulus_gpa": 55.917, "electronic_dielectric_constant": 3.503, "hse06_gap_between_levels_at_gamma_ev": 4.44, "failures": [], "structure_from_the_learned_potential": {"cubic_cell_side_angstrom": 10.819, "positions_angstrom": {"Ca": [[4.197, 4.888, 9.836], [6.962, 8.699, 3.414], [6.149, 0.628, 0.535], [5.655, 8.712, 8.005], [1.502, 7.044, 1.571], [9.307, 1.507, 5.076], [1.724, 7.341, 4.576], [7.869, 2.75, 8.822], [10.806, 4.081, 3.108], [2.741, 1.423, 2.621]], "N": [[3.713, 9.462, 8.977], [5.617, 1.623, 4.522], [4.232, 3.58, 3.154], [2.331, 3.444, 1.076], [8.489, 5.356, 9.967], [8.69, 6.596, 7.438], [0.037, 0.501, 0.807], [3.103, 2.709, 5.328], [0.852, 4.15, 5.36], [8.564, 7.13, 0.895], [6.683, 5.179, 6.523], [10.553, 6.723, 5.744], [8.424, 4.587, 2.006], [6.481, 2.459, 1.838], [8.642, 1.775, 0.298], [3.901, 5.312, 5.783], [1.077, 10.145, 9.44], [0.764, 1.329, 4.964], [5.037, 1.006, 6.864], [6.135, 6.554, 2.621], [0.258, 2.859, 9.973], [8.672, 9.853, 1.935], [4.701, 6.361, 7.964], [8.063, 6.511, 4.479], [9.758, 9.241, 7.344], [1.466, 10.639, 7.162], [10.755, 6.907, 8.754], [3.354, 8.509, 3.269], [2.303, 5.188, 3.368], [6.799, 4.066, 4.052], [2.396, 9.413, 0.769], [9.228, 1.912, 2.802], [1.741, 4.756, 9.322], [4.582, 8.229, 0.736], [7.712, 0.042, 6.121], [10.33, 7.469, 2.915], [10.197, 4.404, 7.771], [7.444, 2.564, 6.493], [3.198, 10.796, 4.937], [0.089, 5.179, 0.854]], "O": [[9.857, 0.801, 8.811], [10.762, 8.608, 0.589], [6.06, 6.118, 10.771], [9.013, 8.89, 4.813], [3.897, 5.653, 1.163], [7.193, 8.13, 9.468], [3.628, 8.133, 5.923], [9.098, 4.253, 5.325], [2.072, 6.76, 7.382], [3.269, 1.294, 8.81], [5.535, 9.516, 4.732], [4.748, 3.582, 7.939], [1.332, 2.569, 7.435], [7.168, 8.208, 6.387], [0.926, 9.332, 4.836], [4.397, 10.804, 1.898], [5.875, 1.773, 9.392], [2.461, 7.177, 10.049]], "Si": [[9.507, 8.367, 1.645], [3.992, 9.247, 4.658], [6.547, 1.219, 5.993], [10.413, 4.919, 6.08], [0.859, 9.917, 0.262], [10.178, 1.478, 10.339], [3.579, 6.735, 6.758], [1.11, 4.063, 0.087], [0.712, 3.579, 8.493], [9.467, 5.705, 8.64], [2.535, 10.61, 8.55], [0.02, 10.402, 8.113], [7.299, 5.48, 3.184], [5.798, 2.864, 3.323], [3.278, 4.29, 4.535], [5.078, 4.961, 7.027], [1.507, 10.674, 5.42], [4.717, 1.869, 8.278], [3.203, 4.464, 2.113], [10.125, 7.562, 7.277], [1.443, 2.642, 5.782], [8.378, 9.407, 6.237], [7.496, 6.877, 10.36], [1.55, 6.426, 8.896], [3.74, 9.32, 1.874], [9.58, 7.386, 4.393], [7.553, 6.608, 6.19], [7.472, 3.948, 5.599], [4.152, 1.334, 5.39], [3.35, 8.592, 10.343], [9.345, 0.574, 1.729], [8.136, 2.791, 1.772], [5.217, 6.698, 1.27], [9.244, 5.517, 0.786]]}}, "structure_relaxed_by_dft": {"cubic_cell_side_angstrom": 10.811, "positions_angstrom": {"Ca": [[4.187, 4.93, 9.825], [6.969, 8.661, 3.415], [6.143, 0.607, 0.554], [5.676, 8.821, 7.983], [1.498, 7.051, 1.592], [9.298, 1.467, 5.064], [1.736, 7.325, 4.607], [7.894, 2.662, 8.779], [10.778, 4.074, 3.104], [2.728, 1.433, 2.626]], "N": [[3.711, 9.456, 8.963], [5.609, 1.631, 4.524], [4.22, 3.582, 3.151], [2.316, 3.447, 1.081], [8.465, 5.357, 9.95], [8.691, 6.599, 7.428], [0.047, 0.503, 0.82], [3.097, 2.709, 5.315], [0.873, 4.161, 5.352], [8.551, 7.135, 0.882], [6.7, 5.15, 6.533], [10.546, 6.716, 5.738], [8.417, 4.585, 1.999], [6.472, 2.446, 1.84], [8.642, 1.769, 0.308], [3.912, 5.316, 5.784], [1.068, 10.131, 9.437], [0.762, 1.328, 4.95], [5.023, 1.002, 6.861], [6.13, 6.55, 2.621], [0.255, 2.857, 9.965], [8.659, 9.846, 1.941], [4.723, 6.367, 7.964], [8.049, 6.508, 4.48], [9.751, 9.236, 7.338], [1.459, 10.622, 7.156], [10.754, 6.895, 8.741], [3.335, 8.503, 3.27], [2.295, 5.204, 3.363], [6.792, 4.06, 4.044], [2.395, 9.393, 0.76], [9.212, 1.914, 2.808], [1.733, 4.753, 9.302], [4.587, 8.233, 0.743], [7.698, 0.037, 6.159], [10.313, 7.457, 2.914], [10.18, 4.384, 7.759], [7.465, 2.546, 6.461], [3.188, 10.787, 4.926], [0.082, 5.184, 0.851]], "O": [[9.841, 0.798, 8.813], [10.758, 8.602, 0.609], [6.047, 6.125, 10.75], [8.995, 8.885, 4.819], [3.89, 5.658, 1.164], [7.174, 8.149, 9.45], [3.644, 8.152, 5.923], [9.109, 4.245, 5.294], [2.09, 6.773, 7.368], [3.258, 1.294, 8.821], [5.54, 9.515, 4.697], [4.76, 3.573, 7.962], [1.33, 2.56, 7.423], [7.146, 8.192, 6.385], [0.914, 9.318, 4.83], [4.371, 10.808, 1.904], [5.894, 1.714, 9.373], [2.485, 7.157, 10.034]], "Si": [[9.49, 8.359, 1.649], [3.992, 9.249, 4.643], [6.533, 1.212, 5.985], [10.413, 4.915, 6.072], [0.86, 9.908, 0.268], [10.18, 1.476, 10.343], [3.608, 6.749, 6.757], [1.103, 4.066, 0.085], [0.71, 3.571, 8.481], [9.455, 5.696, 8.629], [2.524, 10.597, 8.545], [0.015, 10.392, 8.11], [7.293, 5.472, 3.181], [5.783, 2.864, 3.319], [3.262, 4.3, 4.54], [5.091, 4.959, 7.036], [1.5, 10.663, 5.414], [4.711, 1.855, 8.283], [3.194, 4.465, 2.113], [10.128, 7.558, 7.27], [1.439, 2.64, 5.771], [8.358, 9.393, 6.245], [7.49, 6.885, 10.336], [1.556, 6.422, 8.879], [3.73, 9.312, 1.873], [9.572, 7.382, 4.396], [7.541, 6.59, 6.193], [7.48, 3.937, 5.578], [4.14, 1.333, 5.38], [3.358, 8.584, 10.331], [9.336, 0.577, 1.729], [8.119, 2.792, 1.774], [5.215, 6.701, 1.268], [9.227, 5.518, 0.775]]}}, "run_times": ["melt and quench on the learned potential PET-MAD-S 1.6 (with VASP's single points, to correct its pressure), 6 runs (99 to 102 atoms): 6,704 to 11,057 s each on 4 vCPUs (AMD EPYC).", "r²SCAN+rVV10 relaxation in VASP, 6 runs (99 to 102 atoms): 343 to 1,139 s each on 16 vCPUs (AMD EPYC).", "r²SCAN response to a field in VASP, 4 runs (99 to 102 atoms): 960 to 1,255 s each on 16 vCPUs (AMD EPYC).", "r²SCAN+rVV10 force constants in VASP, 4 runs (99 to 102 atoms): 351 to 781 s each on 16 vCPUs (AMD EPYC).", "r²SCAN+rVV10 elastic constants in VASP, 6 runs (99 to 102 atoms): 613 to 1,090 s each on 16 vCPUs (AMD EPYC, Intel Xeon).", "HSE06 levels in VASP, 4 runs (99 to 102 atoms): 109 to 217 s each on 16 vCPUs (AMD EPYC, Intel Xeon).", "r²SCAN optical spectrum in VASP, 4 runs (99 to 102 atoms): 478 to 646 s each on 16 vCPUs (AMD EPYC, Intel Xeon)."]}